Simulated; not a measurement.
{"formula": "Y2Cu5Zn5", "space_group": "Pmmm", "property": "orbital make-up of the electronic states", "method": {"name": "r²SCAN, with Löwdin's projections of the states", "program": "our DFT code", "known_error": "In our tests on 61 crystals, our DFT code and VASP agreed within 0.05 eV on a centre and 1 point on a share nine times in ten, but another choice of orbitals often changes a share by 10 to 60% of itself, and typically moves a centre by 0.1 eV, or by 0.3 for an early metal's d and 0.7 for a metal's p."}, "notes": ["Our DFT code projects the states on free atoms' orbitals, made orthogonal by Löwdin's method, and our own script averages over energy, so counts and shares are approximate.", "A shell's centre is the mean energy of the middle 80% of its filled states, over all its element's atoms, and its marks are the means around their 10% and 90% points. Its count includes its share of the bonds, so a formally empty shell has one too.", "In our tests against measurement (in arXiv:1505.05245 and arXiv:2007.11150), r²SCAN put the d states of Zn and Cd 1.6 to 3.2 eV too high.", "Energies are from the Fermi level, and states are counted down to −12 eV, or −17 for Y 4d and Zn 3d. A shell may have gaps between its marks, so its centre is a mean and needn't be a level. Weight in a distant band can pull a mark far out, and the centre too.", "Densities of states are of both spins, and are converged to about 5%, except beside narrow peaks and in dips. Those at the Fermi level are averaged over about 0.1 eV, so beside a steep edge they take in its tail.", "The d shell of Y is wide enough to take in part of the neighbours' states, so its weight in the filled states and at the Fermi level can be too high."], "caution": "Some of these results are doubtful; see the notes after them.", "structure": {"cell": {"a": 4.131, "b": 5.107, "c": 8.795}, "sites": [["Y", "1a", 0, 0, 0], ["Y", "1g", 0, 0.5, 0.5], ["Cu", "1d", 0.5, 0, 0.5], ["Cu", "2q", 0, 0, 0.3366], ["Cu", "2r", 0, 0.5, 0.1657], ["Zn", "1f", 0.5, 0.5, 0], ["Zn", "4v", 0.5, 0.2493, 0.2542]], "relaxed_in": "r²SCAN", "starting_structure": "a guess, made by putting other elements into another crystal's structure, and relaxing or resizing it with learned potentials"}, "values": {"filled_shells": {"Y 4d": {"electrons_per_atom": 2.6, "centre_eV": -2.2, "lower_mark_eV": -6.2, "upper_mark_eV": -0.2}, "Cu 3d": {"electrons_per_atom": 9.8, "centre_eV": -3.24, "lower_mark_eV": -4.1, "upper_mark_eV": -2.4}, "Zn 3d": {"electrons_per_atom": 10.0, "centre_eV": -7.47, "lower_mark_eV": -8.0, "upper_mark_eV": -7.0}}, "states_at_the_fermi_level_per_eV_per_atom": 0.5, "mean_states_per_eV_per_atom_in_ranges_from_the_fermi_level": {"−1.5 to 0 eV": 0.43, "−0.3 to 0 eV": 0.53, "0 to 0.3 eV": 0.45, "0 to 1.5 eV": 0.35}, "shares_at_the_fermi_level_percent": {"Y 4d": 42, "Cu 3d": 9, "Zn 3d": 1, "the rest": 48}, "states_at_the_fermi_level_per_eV_per_atom_of_its_element": {"Y 4d": 1.25, "Cu 3d": 0.11, "Zn 3d": 0.012}}, "ground_state": {"method": "r²SCAN", "program": "our DFT code", "energy_above_hull_meV_per_atom": 0, "magnetic_order": "none"}, "notes_on_the_results": {"notes": ["Within 1.5 eV of the Fermi level the density of states, per eV and atom and averaged over about 0.1 eV, is highest (0.54) at −0.20 eV. Within 1.5 eV of the Fermi level it is lowest (0.26) at the upper end of that range.", "The rest of the states lies in shells that aren't named, such as most elements' outer s, or in no orbital, as between the atoms. At the Fermi level it is so large that the named shells are a poor description. Most metals' empty p shells aren't projected on, so their neighbours' counts and shares take in part of that weight."]}, "run_times": {"this_property": ["Our DFT code, r²SCAN single point with density of states (12 atoms, 252 k-points, 1,664-point k-mesh for the density of states): 37 s on 16 vCPUs (AMD EPYC)."]}}